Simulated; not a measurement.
{"formula": "Sr3Ge2O7", "space_group": "I4/mmm", "property": "lattice thermal conductivity", "of": {"temperature_K": 300}, "method": {"name": "the phonons' Boltzmann equation with three-phonon, four-phonon and isotope scattering, and wave-like tunnelling between branches, on forces from r²SCAN", "program": "The DFT code, phono3py 4.13 and FourPhonon 1.3, with our own scripts for the force constants", "known_error": "In our test of r²SCAN near 300 K on 44 crystals that are bonded in three dimensions, it lay typically 13% above single crystals' measured values and 50% above polycrystals', and one in ten was off by a factor of 2."}, "notes": ["The crystal is taken as perfectly ordered, and any mixing of its elements on one kind of site, as in a solid solution, would usually lower the conductivity, and greatly if their masses differ widely.", "The conductivity is a mean over directions, for the perfect lattice as it is at 0 K, whether or not that survives to this temperature.", "The force constants were fitted to the forces in 76 randomly displaced supercells, with Born charges found by perturbation theory with r²SCAN.", "The strongest bonds set the cubic forces' share, which says little of a loosely held atom.", "The carriers' medians are weighted by the heat that each mode carries, and that of the free path needn't be the product of the other two. These medians follow whichever modes still carry the heat, so more scattering can raise them.", "Branches are counted from the lowest at each wavevector.", "The phonons' mesh has 726 wavevectors, and a listed mode's share of the heat is that of all its equivalent wavevectors together. The modes nearest Γ also stand for the longer waves that the mesh misses, so their shares, and those of the lowest frequencies, depend on the mesh.", "Tunnelling between branches is in the conductivity, and is left out of the shares of the heat and of the medians.", "The grains' walls are taken to scatter every phonon. The values by axis within one grain have the bulk crystal's tunnelling.", "An element's sites are numbered in the order in which the structure lists them.", "Wavevectors q are in the reciprocal axes of the conventional cell.", "The remaining notes are on the crystal's structure and ground state.", "The gap in r²SCAN is typically 20 to 30% too narrow, by our tests."], "structure": {"cell": {"a": 3.823, "c": 19.938}, "sites": [["Sr", "2a", 0, 0, 0], ["Sr", "4e", 0, 0, 0.1838], ["Ge", "4e", 0, 0, 0.404], ["O", "2b", 0, 0, 0.5], ["O", "4e", 0, 0, 0.3094], ["O", "8g", 0, 0.5, 0.0947]], "relaxed_in": "r²SCAN", "starting_structure": "a calculated one from the Open Quantum Materials Database"}, "values": {"conductivity_W_per_m_K": 7.8, "conductivity_by_axis_W_per_m_K": {"a": 9.1, "b": 9.1, "c": 5.2}, "isotopically_pure_conductivity_W_per_m_K": 7.8, "conductivity_in_100_nm_grains_W_per_m_K": 5.3, "conductivity_by_axis_within_one_100_nm_grain_W_per_m_K": {"a": 6.5, "b": 6.5, "c": 2.9}, "frequency_below_which_heat_is_carried_in_100_nm_grains_cm-1": {"50%": 110, "90%": 357}, "percent_of_heat_by_the_lowest_three_branches_in_100_nm_grains": 52, "lattice_thermal_diffusivity_mm2_per_s": 2.8, "isochoric_heat_capacity_MJ_per_m3_K": 2.74, "heat_carriers": {"median_free_path_nm": 32, "median_speed_km_per_s": 3.6, "median_lifetime_ps": 8.7, "percent_of_heat_capacity_that_carries_half_the_heat": 0.77}, "frequency_below_which_heat_is_carried_cm-1": {"50%": 77, "90%": 300}, "percent_of_heat_by_frequency_cm-1": {"0 to 50": 26, "50 to 100": 36, "100 to 150": 13, "150 to 200": 6, "200 to 250": 6, "250 to 300": 2, "300 to 350": 3, "350 to 400": 3, "over 400": 4}, "percent_of_heat_by_branch": {"1": 21, "2": 24, "3": 21, "4": 3, "5": 3, "6": 1, "7 to 36": 27}, "modes_that_carry_the_most_heat": [{"branch": 3, "at": "q = (1/11, 0, 1/3)", "equivalent_wavevectors": 8, "frequency_cm-1": 64, "speed_km_per_s": 6.3, "lifetime_ps": 23, "percent_of_heat": 6.2}, {"branch": 1, "at": "q = (1/11, 0, 0)", "equivalent_wavevectors": 4, "frequency_cm-1": 31, "speed_km_per_s": 4.0, "lifetime_ps": 64, "percent_of_heat": 4.8}, {"branch": 2, "at": "q = (1/11, 0, 1/3)", "equivalent_wavevectors": 8, "frequency_cm-1": 42, "speed_km_per_s": 4.2, "lifetime_ps": 32, "percent_of_heat": 3.9}, {"branch": 3, "at": "q = (1/11, 0, 0)", "equivalent_wavevectors": 4, "frequency_cm-1": 51, "speed_km_per_s": 6.3, "lifetime_ps": 20, "percent_of_heat": 3.7}, {"branch": 2, "at": "q = (1/11, 0, 0)", "equivalent_wavevectors": 4, "frequency_cm-1": 36, "speed_km_per_s": 4.3, "lifetime_ps": 36, "percent_of_heat": 3.1}, {"branch": 3, "at": "q = (1/11, 1/11, 1/3)", "equivalent_wavevectors": 8, "frequency_cm-1": 84, "speed_km_per_s": 6.0, "lifetime_ps": 11, "percent_of_heat": 2.5}, {"branch": 1, "at": "q = (0, 0, 1/3)", "equivalent_wavevectors": 2, "frequency_cm-1": 22, "speed_km_per_s": 3.8, "lifetime_ps": 120, "percent_of_heat": 2.3}, {"branch": 2, "at": "q = (0, 0, 1/3)", "equivalent_wavevectors": 2, "frequency_cm-1": 22, "speed_km_per_s": 3.8, "lifetime_ps": 120, "percent_of_heat": 2.3}], "heat_capacity_weighted_anharmonic_linewidth_percent_of_frequency": 2.5, "cubic_forces_at_classical_thermal_displacements_percent_of_harmonic": 14, "four_phonon_percent_of_heat_carrying_phonons_scattering": 6, "tunnelling_percent_of_conductivity": 7}, "ground_state": {"method": "r²SCAN", "program": "dft", "energy_above_hull_meV_per_atom": 76, "magnetic_order": "none"}, "notes_on_the_results": {"notes": ["The conductivity would be 6% higher without four-phonon scattering, and 1% lower in the relaxation-time approximation.", "Our own correction for the longest sound waves, which phono3py's mesh samples poorly, gives 13% of the conductivity.", "Tunnelling isn't calculated again for the mean values without four-phonon scattering, with one isotope of each element and in grains, but is held at 0.54 W/(m K).", "By the fitted force constants, the lowest optical mode at Γ is 104 cm⁻¹, moving the atoms mostly perpendicular to c, with 67% of its kinetic energy on Sr (67% on Sr2), 22% on Ge and 11% on O; and the lowest mode of the waves that double the cell, at the zone-boundary point q = (0, 0, 1), is 51 cm⁻¹, moving the atoms mostly perpendicular to c, with 48% of its kinetic energy on Sr (25% on Sr1 and 22% on Sr2), 31% on Ge and 21% on O (13% on O3).", "A separate calculation of its harmonic spectrum, by frozen waves, found no imaginary mode at its own wavevectors."]}, "run_times": {"this_property": ["Drawing of randomly displaced supercells: 1 s on 4 vCPUs (Intel Xeon).", "r²SCAN single point, 44 runs: from 16 s (36 atoms, 12 k-points) to 24 s (60 atoms, 4 k-points) on 4 vCPUs (AMD EPYC), summing to 15 min.", "r²SCAN single point, 36 runs: from 9 s (48 atoms, 12 k-points) to 16 s (60 atoms, 8 k-points) on 16 vCPUs (AMD EPYC), summing to 6.9 min.", "r²SCAN DFPT permittivity and Born charges with their ground state (12 atoms, 100 k-points, further k-points of its own for the field's response): 18 s on 4 vCPUs (AMD EPYC 9R45).", "phono3py and FourPhonon, phonon Boltzmann transport with three-phonon scattering and randomly sampled four-phonon processes, after a fit of force constants to given forces (12 atoms, 726 three-phonon q-points): 3.6 min on 16 vCPUs (Intel Xeon).", "Together these used 3.8 vCPU-hours."]}}